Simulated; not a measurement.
{"formula": "Mn3Fe5", "space_group": "Pmm2", "property": "plasma frequency and Fermi velocity", "method": {"name": "r²SCAN", "program": "The DFT code and BoltzTraP2 26.3.1", "known_error": "In our tests on 28 metals, its plasma frequencies missed the measured ones by 13% in the median and were mostly too high, most of all in the magnets Fe and FeSn, at 1.7 and 2.6 times the measured."}, "notes": ["BoltzTraP2 interpolated the bands from 3248 irreducible k-points. The sums over the Fermi surface are at 300 K, without spin–orbit coupling. The plasma frequency is Drude's, unscreened. All electrons are taken to have one mean free path λ, which isn't calculated. Correlations that make electrons heavier are left out.", "These are the figures of the magnetic order that is given, and can change much with that order.", "The remaining notes are on the crystal's structure and ground state.", "r²SCAN puts the magnetic metals Cr, Fe and Co too low in energy beside many of their compounds, so one that has been made can seem unstable, most of all where that element is among its competing phases.", "r²SCAN can give a metal moments that are too large, or that the real one lacks, and can choose the wrong order.", "r²SCAN's large moments on Mn made several metals' volumes over 5% too large in our tests."], "caution": "The crystal's structure or ground state is in some doubt; see the notes after the results.", "structure": {"cell": {"a": 2.932, "b": 4.103, "c": 8.209}, "sites": [["Mn", "1a", 0, 0, 0], ["Mn", "1b", 0, 0.5, 0.2586], ["Mn", "1c", 0.5, 0, 0.2472], ["Fe", "1a", 0, 0, 0.5087], ["Fe", "1b", 0, 0.5, 0.7579], ["Fe", "1c", 0.5, 0, 0.7459], ["Fe", "1d", 0.5, 0.5, 0.5105], ["Fe", "1d", 0.5, 0.5, 0.9948]], "relaxed_in": "r²SCAN", "starting_structure": "a calculated one from the Alexandria database"}, "values": {"plasma_frequency_eV": 2.84, "rms_fermi_velocity_1e5_m_per_s": 2.23, "resistivity_times_mean_free_path_1e-16_ohm_m2": 15.8, "lowest_plasma_frequency_eV": 0.98, "highest_plasma_frequency_eV": 3.44, "resistivity_times_mean_free_path_along_best_axis_1e-16_ohm_m2": 9.87, "resistivity_times_mean_free_path_along_worst_axis_1e-16_ohm_m2": 103}, "ground_state": {"method": "r²SCAN", "program": "dft", "energy_above_hull_meV_per_atom": 64, "magnetic_order": "antiferromagnetic"}, "notes_on_the_results": {"notes": ["The plasma frequency is 3.44 eV along a, 3.38 along b and 0.98 along c, with a root mean square of 2.84. On their own k-mesh, these sums have 0.76 states per eV and atom at the Fermi level.", "The resistivity times λ is 9.87 × 10⁻¹⁶ Ω m² along a, 12.6 along b and 103 along c, with a harmonic mean of 15.8.", "The remaining notes are on the crystal's structure and ground state.", "The crystal's relaxation moved far from the starting structure."]}, "run_times": {"this_property": ["r²SCAN single point with band energies, 22 runs (16 atoms, 416 k-points, spin-polarised): from 49 s (bands at 84 k-points) to 1.9 min (bands at 320 k-points) on 16 vCPUs (AMD EPYC), summing to 35 min.", "BoltzTraP2, band interpolation and Boltzmann transport, 4 runs (16 atoms, 24 bands): from 7 s (84 irreducible k-points) to 17 s (1,284 irreducible k-points) on 4 vCPUs (AMD EPYC), summing to 39 s.", "BoltzTraP2, band interpolation and Boltzmann transport (16 atoms, 24 bands, 3,248 irreducible k-points): 54 s on 32 vCPUs (AMD EPYC).", "Together these used 10 vCPU-hours."]}}